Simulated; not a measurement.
{"formula": "Mn3Fe5O12", "space_group": "P1", "property": "band gap", "method": {"name": "HSE06, without phonons or spin–orbit coupling", "program": "dft", "known_error": "In our tests on 44 magnetic insulators of 3d metals, HSE06 missed the measured gap, mostly an edge of absorption, by 0.7 eV on average, and was usually too wide."}, "notes": ["Whether the gap is direct is judged in the zone of the magnetic cell, which is twice as large as the crystal's primitive cell and folds its bands.", "The remaining notes are on the crystal's structure and ground state.", "r²SCAN+U can choose the wrong magnetic order, or give one to a crystal that really has none."], "structure": {"cell": {"a": 8.108, "b": 8.145, "c": 8.259, "alpha": 110.26, "beta": 109.21, "gamma": 108.94}, "sites": [["Mn", "1a", 0, 0, 0], ["Mn", "1a", 0.0002, 0.4971, 0.4931], ["Mn", "1a", 0.5025, 0.4981, 0.997], ["Mn", "1a", 0.5261, 0.7516, 0.7763], ["Mn", "1a", 0.7229, 0.471, 0.753], ["Mn", "1a", 0.9742, 0.2495, 0.7187], ["Fe", "1a", 0.0364, 0.7499, 0.2883], ["Fe", "1a", 0.2127, 0.9612, 0.7466], ["Fe", "1a", 0.2527, 0.2108, 0.4619], ["Fe", "1a", 0.249, 0.714, 0.9655], ["Fe", "1a", 0.2825, 0.5286, 0.2414], ["Fe", "1a", 0.4633, 0.2469, 0.2094], ["Fe", "1a", 0.4982, 0.0027, 0.4961], ["Fe", "1a", 0.7487, 0.7828, 0.5303], ["Fe", "1a", 0.749, 0.2843, 0.0309], ["Fe", "1a", 0.7902, 0.0401, 0.2478], ["O", "1a", 0.0068, 0.048, 0.7643], ["O", "1a", -0.0096, 0.9516, 0.2358], ["O", "1a", 0.0386, 0.4932, 0.2466], ["O", "1a", 0.0557, 0.2883, 0.4978], ["O", "1a", 0.2126, 0.9507, 0.9963], ["O", "1a", 0.2329, 0.4487, 0.953], ["O", "1a", 0.225, 0.2709, 0.2304], ["O", "1a", 0.271, 1.0034, 0.5482], ["O", "1a", 0.2724, 0.7757, 0.225], ["O", "1a", 0.2661, 0.7249, 0.7178], ["O", "1a", 0.4642, 0.2032, 0.9538], ["O", "1a", 0.4622, 0.4452, 0.7303], ["O", "1a", 0.4907, 0.7589, 0.5386], ["O", "1a", 0.4931, 0.2149, 0.4364], ["O", "1a", 0.5375, 0.7884, 0.0341], ["O", "1a", 0.546, 0.538, 0.2659], ["O", "1a", 0.7188, 0.2338, 0.7703], ["O", "1a", 0.7344, 0.2729, 0.2789], ["O", "1a", 0.7363, 0.0007, 0.4591], ["O", "1a", 0.7707, 0.7255, 0.7665], ["O", "1a", 0.7642, 0.5518, 0.0597], ["O", "1a", 0.7882, 0.0503, 0.9968], ["O", "1a", 0.9513, 0.7163, 0.4915], ["O", "1a", 0.9617, 0.5021, 0.7445]], "relaxed_in": "r²SCAN+U (U = 1.7 eV on Mn and 2.5 eV on Fe)", "starting_structure": "a calculated one from the Materials Project"}, "values": {"band_gap_eV": 2.22, "gap_type": "indirect, but nearly direct", "least_direct_gap_eV": 2.24, "sizes_of_the_largest_moments_within_atomic_spheres_μB": {"Fe": 4.0, "Mn": 3.35, "O": 0.29}}, "ground_state": {"method": "r²SCAN+U", "program": "dft", "energy_above_hull_meV_per_atom": 35, "band_gap_eV": 0.94, "magnetic_order": "antiferromagnetic"}, "run_times": {"this_property": ["HSE06 single point with band energies (80 atoms, 4 k-points, bands at 3 k-points, spin-polarised): 90 s on 32 vCPUs (AMD EPYC)."]}}